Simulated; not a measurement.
{"formula": "CuTcCl6", "space_group": "C2/m", "property": "relaxed structure and formation energy", "method": {"name": "r²SCAN+U+rVV10 (U = 3 eV on Cu)", "program": "dft", "known_error": "On oxides, oxysalts and halides of mono- and divalent Cu in our tests, each left out of the fit of its elements' energies, it missed measured formation enthalpies by 0.02 eV per atom on average. Its competing phases and elements may have used any of our builds. Put on one zero, their energies agreed within 0.13 meV per atom in nine of ten, but about one magnetic run in fifty ended in another state."}, "notes": ["A learned potential took the relaxation's first steps, and DFT finished it. No distortion of lower symmetry was looked for, except any that an order of spins or orbitals brings, so the crystal may be unstable against one.", "The hull is built from a list of measured and predicted phases of these elements, in the same method. Most of those were relaxed by a learned potential and then loosely by DFT, which in a few left the potential's cell as it was.", "The energies of the metals with a U, and of O₂, F₂ and Cl₂, each have a shift that is fitted to measured formation enthalpies.", "The density takes Tc's mass number as 98.", "A label such as Cl1 counts that element's sites, in the structure's order.", "The formation energy is relative to Cu's fitted energy, hcp Tc and Cl₂'s fitted energy.", "Our list of phases has no other structure of this formula, so none was compared.", "Technetium has no stable isotope, so this crystal is radioactive.", "A non-collinear magnetic order, of which none was calculated, may be lower.", "Its gap is called direct or indirect in the zone of the magnetic cell, which is twice as large as the crystal's primitive cell and folds its bands.", "r²SCAN+U+rVV10 can choose the wrong magnetic order, or give one to a crystal that really has none."], "caution": "Some of these results are doubtful; see the notes after them.", "structure": {"cell": {"a": 6.145, "b": 10.411, "c": 6.159, "beta": 112.97}, "sites": [["Cu", "2a", 0, 0, 0], ["Tc", "2d", 0, 0.5, 0.5], ["Cl", "4i", 0.2754, 0, 0.7265], ["Cl", "8j", 0.2402, 0.1549, 0.2425]], "relaxed_in": "r²SCAN+U+rVV10 (U = 3 eV on Cu)", "before_relaxation": {"source": "a calculated one from the Alexandria database", "space_group": "C2/m", "cell": {"a": 6.515, "b": 11.573, "c": 6.515, "beta": 116.74}, "sites": [["Cu", "2a", 0, 0, 0], ["Tc", "2d", 0, 0.5, 0.5], ["Cl", "4i", 0.2922, 0, 0.7096], ["Cl", "8j", 0.2416, 0.1404, 0.2424]]}}, "values": {"formation_energy_eV_per_atom": -0.851, "energy_above_hull_meV_per_atom": 26, "band_gap_eV": 0.39, "gap_is_direct": false, "least_direct_gap_eV": 0.72, "density_g_per_cm3": 3.43, "volume_Å3_per_atom": 22.67, "magnetic_order": "antiferromagnetic", "kind_of_order_is_decided_in_this_method": true, "net_moment_μB_per_formula_unit": 0.0, "dimensions_of_bonding": 2, "is_polar": false, "nearest_neighbours_Å": {"Cu–Cl": 2.3, "Tc–Cl": 2.31}, "neighbours": {"Cu": "6 Cl (4 at 2.30 and 2 at 2.82 Å) [CuCl₆ octahedron, uneven bonds]", "Tc": "6 Cl (2 at 2.31 and 4 at 2.38 Å) [TcCl₆ octahedron, angles 85 to 95°]", "Cl1": "1 Tc at 2.31 Å and 1 Cu at 2.82 Å (Tc–Cl–Cu 180°)", "Cl2": "1 Cu at 2.30 Å and 1 Tc at 2.38 Å (Cu–Cl–Tc 93°)"}, "shortest_distances_of_other_pairs_Å": {"Cu–Tc": 3.4}, "lowest_mixture_of_other_formulas": [{"formula": "TcCl4", "space_group": "Pbca", "share_of_atoms": 0.625, "formation_energy_eV_per_atom": -0.95, "structure_is_from": "the Materials Project"}, {"formula": "CuCl2", "space_group": "C2/m", "share_of_atoms": 0.375, "formation_energy_eV_per_atom": -0.754, "structure_is_from": "the Materials Project"}], "energy_above_that_mixture_meV_per_atom": 26}, "notes_on_the_results": {"notes": ["Through its 6 Cl, Cu shares edges with 2 Tc, and corners with 2 Tc. Through its 6 Cl, Tc shares edges with 2 Cu, and corners with 2 Cu.", "The strongest bonds, judged by their lengths, form layers, and the shortest contact between those is Cl–Cl at 3.60 Å.", "Occupations of the d shells' natural orbitals, out of 1 for each spin, with U = 3 eV on Cu: Cu, majority 1.00 × 3, 0.99 × 2 and minority 1.00 × 3, 0.99, 0.46.", "The electrons with a U may settle in several states, and this is the lowest that a search found in this cell.", "The crystal has moments on Tc, which has no U, and in our tests on such compounds the gap in r²SCAN+U+rVV10 was typically a third of HSE06's."]}, "run_times": {"relaxation_and_ground_state": ["The learned potential PET-MAD, first guess at the structure, which DFT may not use (8 atoms): 9 s on 4 vCPUs (Intel Xeon).", "r²SCAN+U+rVV10 single point, 6 runs (8 atoms): from 7 s (60 k-points, spin-polarised) to 22 s (120 k-points, spin-polarised, light settings) on 4 vCPUs, summing to 84 s.", "r²SCAN+U+rVV10 single point, 20 runs (spin-polarised): from 5 s (8 atoms, 150 k-points, light settings) to 34 s (8 atoms, 6×6×6 k-mesh) on 16 vCPUs, summing to 4.7 min.", "r²SCAN+U+rVV10 search for the lowest filling of the orbitals, 2 runs (spin-polarised, light settings): 9 s (16 atoms, 12 k-points) and 14 s (8 atoms, 20 k-points) on 4 vCPUs (AMD EPYC).", "r²SCAN+U+rVV10 relaxation, 3 runs (spin-polarised): from 13 s (8 atoms, 6×6×6 k-mesh, 2 steps) to 24 s (16 atoms, 108 k-points, 4 steps) on 16 vCPUs (Intel Xeon), summing to 58 s.", "r²SCAN+U+rVV10 single point with band energies, 3 runs (16 atoms, 108 k-points, spin-polarised): from 17 s (bands at 15 k-points) to 30 s (bands at 215 k-points) on 16 vCPUs (Intel Xeon), summing to 73 s.", "Together these used 2.0 vCPU-hours."]}}